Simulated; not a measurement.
{"formula": "CoB2O4", "space_group": "C2/c", "property": "a calculation that gave no result", "of": {"calculation": "spin-polarised G₀W₀", "settings": {"start": "r²SCAN"}}, "method": {"name": "spin-polarised G₀W₀, for the crystal as relaxed in r²SCAN+U (U = 2.3 eV on Co)", "program": "VASP 6.6.1"}, "notes": ["The remaining notes are on the crystal's structure and ground state.", "In our tests on oxides, the gap in r²SCAN with a U missed measured ones by 0.5 eV on average, and was about as often too wide as too narrow.", "r²SCAN+U can choose the wrong magnetic order, or give one to a crystal that really has none."], "structure": {"cell": {"a": 9.354, "b": 5.616, "c": 4.429, "beta": 108.42}, "sites": [["Co", "4e", 0, 0.1568, 0.25], ["B", "8f", 0.1865, 0.3922, 0.875], ["O", "8f", 0.139, 0.4131, 0.533], ["O", "8f", 0.1448, 0.1527, 0.9781]], "relaxed_in": "r²SCAN+U (U = 2.3 eV on Co)", "starting_structure": "a calculated one from the Materials Project"}, "ground_state": {"method": "r²SCAN+U", "program": "our DFT code", "energy_above_hull_meV_per_atom": 47, "magnetic_order": "antiferromagnetic"}, "notes_on_the_results": {"notes": ["In VASP the d electrons didn't stay in the orbitals that they fill in the ground state."]}, "run_times": {"this_calculation": ["VASP, G₀W₀@r²SCAN quasiparticle energies with ground states in r²SCAN+U and r²SCAN, 2 runs (28 atoms, 592 bands, 100 eV screening cutoff, spin-polarised): 37 min (2×2×2 k-mesh) and 45 min (12 k-points) on 16 vCPUs (AMD EPYC)."]}}